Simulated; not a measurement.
{"formula": "ZrSiAs", "space_group": "P4/nmm", "property": "Bader charges", "method": {"name": "r²SCAN, with Bader's analysis of the density", "program": "our DFT code", "known_error": "In our tests on over 100 crystals, our DFT code's and VASP's mean charges of an element differed by 0.01 e in the median, and by about 0.3 e at most, in perchlorates, where our DFT code's match a calculation with all the electrons."}, "notes": ["A Bader charge is not an oxidation state: in a salt it's usually smaller, and in an alloy it also counts how the atoms share the space.", "Our own script averages the atoms' charges, and gives any maximum of the density on a bond between two like atoms of a non-metal or metalloid to those atoms.", "Electrons between the atoms, as in an electride, count as an atom's unless the density has a maximum there."], "caution": "The crystal's structure or ground state is in some doubt; see the notes after the results.", "structure": {"origin_choice": 2, "cell": {"a": 3.618, "c": 8.327}, "sites": [["Zr", "2c", 0.25, 0.25, 0.2648], ["Si", "2a", 0.75, 0.25, 0], ["As", "2c", 0.25, 0.25, 0.6168]], "relaxed_in": "r²SCAN", "starting_structure": "a calculated one from the Alexandria database"}, "values": {"mean_charges_e": {"Zr": 1.61, "Si": -0.58, "As": -1.03}, "mean_basin_volumes_Å3": {"Zr": 13.5, "Si": 18.4, "As": 22.6}}, "ground_state": {"method": "r²SCAN", "program": "our DFT code", "energy_above_hull_meV_per_atom": 64, "magnetic_order": "none"}, "notes_on_the_results": {"notes": ["The remaining notes are on the crystal's structure and ground state.", "Learned potentials relaxed some other structures of this formula and put them higher, and DFT didn't calculate them, so one may still be lower."]}, "run_times": {"this_property": ["Our DFT code, r²SCAN single point with Bader charges (6 atoms, 784 k-points): 13 s on 4 vCPUs (Intel Xeon)."]}}